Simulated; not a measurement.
{"formula": "Y3Pd5", "space_group": "Cmcm", "property": "surface energy and work function", "of": {"face": "(1 1 0)", "termination": "Pd, with Pd at 0.22 Å and 2 Y at 1.03 Å beneath it as cut"}, "method": {"name": "r²SCAN on a slab", "program": "dft", "known_error": "In our r²SCAN tests, work functions were 0.2 eV too low on average and up to 0.7 (37 faces of 16 crystals), and five elements' mean surface energies within 21% of measurement; compounds' are untested."}, "notes": ["The surface stress is rough: in our test on one face of a metal, it went from 0.8 to 1.9 N/m with the mesh and the thickness.", "The cut breaks 28.7 Y–Pd (2.79 to 3.13 Å), 3.6 Pd–Pd (3.07 Å) and 3.6 Y–Y (3.67 Å) bonds per nm², for the two new faces together.", "The slab is bare and stoichiometric. A learned potential (PET-OMat) chose its cut and starting positions, from which r²SCAN relaxed it. A reconstruction may have been missed, and no other thickness was tried."], "values": {"surface_energy_J_per_m2": 1.38, "work_function_eV": 3.55, "tensile_surface_stress_averaged_over_directions_N_per_m": 0.7, "outer_atoms_move_out_from_slab_middle_A": {"Pd": -0.27}}, "structure": {"cell": {"a": 9.173, "b": 7.137, "c": 9.598}, "sites": [["Y", "4c", 0, 0.1212, 0.25], ["Y", "8e", 0.2975, 0, 0], ["Pd", "4c", 0, 0.5199, 0.25], ["Pd", "8f", 0, 0.1865, 0.548], ["Pd", "8g", 0.2221, 0.7806, 0.25]], "relaxed_in": "r²SCAN", "starting_structure": "a calculated one from the Open Quantum Materials Database", "slab": {"atoms": 32, "thickness_A": 11.3, "surface_cell": {"a": 5.81, "b": 9.6, "gamma": 90.0}}}, "ground_state": {"method": "r²SCAN", "program": "dft", "energy_above_hull_meV_per_atom": 0, "magnetic_order": "none"}, "notes_on_the_results": {"notes": ["Another cut of this face gives 1.3 J/m²."]}, "run_times": {"this_property": ["The learned potential PET-OMat, first guess at the structure, which DFT may not use (16 atoms): 15 s on 4 vCPUs (AMD EPYC).", "The learned potential PET-OMat, screening and relaxations of candidate slabs, 3 runs (at most 112 atoms): from 56 s (1 face) to 3.9 min (12 faces) on 16 vCPUs, summing to 6.1 min.", "r²SCAN relaxation in a fixed cell, 5 runs (cell with vacuum): from 70 s (32 atoms, 49 k-points, 4 steps) to 5.5 min (48 atoms, 28 k-points, 8 steps) on 16 vCPUs (Intel Xeon), summing to 13 min.", "r²SCAN single point, 4 runs: from 99 s (16 atoms, 700 k-points) to 4.7 min (16 atoms, 720 k-points) on 4 vCPUs, summing to 13 min.", "r²SCAN single point, 4 runs (cell with vacuum): from 61 s (32 atoms, 60 k-points) to 2.6 min (48 atoms, 50 k-points) on 16 vCPUs, summing to 7.4 min.", "Together these used 8.0 vCPU-hours.", "These runs were for 5 cuts of its faces together."]}}